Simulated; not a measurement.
{"formula": "EuSe2", "space_group": "I4/mcm", "property": "magnetic order and moments", "units": {"net spin moment": "μB per formula unit", "spin moment of Eu": "μB"}, "notes": ["An atom's calculated moment is the spin within a sphere whose radius is about 0.4 of its shortest bond. That isn't what is measured: in an ionic crystal it leaves out part of the ion's spin, a tenth in one test. So no difference from a measured moment is worked out.", "A ground state's magnetic order is among collinear orders.", "A ground state's net spin moment is of the spins alone.", "A ground state's spin moment of Eu is of the spin within an atomic sphere.", "A hybrid's magnetic order is among a few collinear orders from r²SCAN's search.", "The starting structure is a calculated one from the Alexandria database, with 6 atoms in the primitive cell.", "Each ground state has the lowest of a few collinear magnetic orders, which needn't be the real crystal's.", "A method without structure_from relaxed the crystal itself. Its time sums all of its runs on this crystal, with any search of magnetic orders. A method with structure_from starts from that ground state, whose runs its time leaves out, and so does one with relaxed_again_from, which then relaxes the crystal by its own method. Runs on elements and free atoms, which many crystals share, are mostly left out too. Machines differ, so like runs' times can differ severalfold. K-points are counted before symmetry."], "notes_on_several_methods": [{"methods": ["LDA", "AM05", "BLYP", "PBE", "PBEsol", "revPBE", "RPBE", "BEEF-vdW", "optB86b-vdW", "optB88-vdW", "PBE+D3", "rev-vdW-DF2", "revPBE+D3", "rVV10", "vdW-DF-cx", "vdW-DF2", "vdW-DF3-opt2", "LAK", "r²SCAN", "r²SCAN+D3", "r²SCAN+D4", "r²SCAN+rVV10"], "note": "The ground state's runs didn't search the filling of the open d or f shell, so a state of lower energy, perhaps with a gap, may have been missed."}], "calculated": {"the local density approximation": [{"method": "LDA", "program": "our DFT code", "qualified_as": {"net spin moment": "in its own antiferromagnetic order"}, "values": {"magnetic order": "antiferromagnetic", "net spin moment": 0.0, "spin moment of Eu": 6.64}, "vCPU_hours": 0.64, "longest_run": "Our DFT code, LDA relaxation (12 atoms, 360 k-points, spin-polarised, 4 steps): 37 s on 16 vCPUs (Intel Xeon)"}], "GGAs": [{"method": "AM05", "program": "VASP 6.6.1", "qualified_as": {"magnetic order": "undecided", "net spin moment": "in its own antiferromagnetic order"}, "values": {"magnetic order": "antiferromagnetic", "net spin moment": 0.0, "spin moment of Eu": 6.67}}, {"method": "BLYP", "program": "our DFT code", "qualified_as": {"magnetic order": "undecided"}, "values": {"magnetic order": "ferromagnetic", "net spin moment": 6.97, "spin moment of Eu": 6.78}, "vCPU_hours": 0.49, "longest_run": "Our DFT code, BLYP single point (12 atoms, 256 k-points, spin-polarised): 36 s on 16 vCPUs (Intel Xeon)"}, {"method": "PBE", "program": "VASP 6.6.1", "qualified_as": {"magnetic order": "undecided"}, "values": {"magnetic order": "ferromagnetic", "net spin moment": 6.95, "spin moment of Eu": 6.71}}, {"method": "PBE", "program": "our DFT code", "qualified_as": {"magnetic order": "undecided"}, "values": {"magnetic order": "ferromagnetic", "net spin moment": 6.96, "spin moment of Eu": 6.73}, "vCPU_hours": 0.46, "longest_run": "Our DFT code, PBE single point (12 atoms, 288 k-points, spin-polarised): 38 s on 16 vCPUs (Intel Xeon)"}, {"method": "PBEsol", "program": "our DFT code", "qualified_as": {"magnetic order": "undecided", "net spin moment": "in its own antiferromagnetic order"}, "values": {"magnetic order": "antiferromagnetic", "net spin moment": 0.0, "spin moment of Eu": 6.67}, "vCPU_hours": 0.43, "longest_run": "Our DFT code, PBEsol single point with band energies (12 atoms, 288 k-points, bands at 172 k-points, spin-polarised): 46 s on 16 vCPUs (Intel Xeon)"}, {"method": "PBEsol", "program": "VASP 6.6.1", "qualified_as": {"magnetic order": "undecided", "net spin moment": "in its own antiferromagnetic order"}, "values": {"magnetic order": "antiferromagnetic", "net spin moment": 0.0, "spin moment of Eu": 6.65}}, {"method": "revPBE", "program": "our DFT code", "qualified_as": {"magnetic order": "undecided"}, "values": {"magnetic order": "ferromagnetic", "net spin moment": 6.98, "spin moment of Eu": 6.77}, "vCPU_hours": 0.45, "longest_run": "Our DFT code, revPBE single point (12 atoms, 256 k-points, spin-polarised): 35 s on 16 vCPUs (Intel Xeon)"}, {"method": "RPBE", "program": "our DFT code", "qualified_as": {"magnetic order": "undecided"}, "values": {"magnetic order": "ferromagnetic", "net spin moment": 6.99, "spin moment of Eu": 6.78}, "vCPU_hours": 0.41, "longest_run": "Our DFT code, RPBE single point (12 atoms, 256 k-points, spin-polarised): 33 s on 16 vCPUs (Intel Xeon)"}], "GGAs with dispersion forces": [{"method": "BEEF-vdW", "program": "VASP 6.6.1", "qualified_as": {"magnetic order": "undecided"}, "values": {"magnetic order": "ferromagnetic", "net spin moment": 7.0, "spin moment of Eu": 6.83}}, {"method": "optB86b-vdW", "program": "VASP 6.6.1", "qualified_as": {"magnetic order": "undecided", "net spin moment": "in its own antiferromagnetic order"}, "values": {"magnetic order": "antiferromagnetic", "net spin moment": 0.0, "spin moment of Eu": 6.69}}, {"method": "optB88-vdW", "program": "VASP 6.6.1", "qualified_as": {"magnetic order": "undecided"}, "values": {"magnetic order": "ferromagnetic", "net spin moment": 6.95, "spin moment of Eu": 6.72}}, {"method": "PBE+D3", "program": "our DFT code", "qualified_as": {"magnetic order": "undecided", "net spin moment": "in its own antiferromagnetic order"}, "values": {"magnetic order": "antiferromagnetic", "net spin moment": 0.0, "spin moment of Eu": 6.68}, "vCPU_hours": 1.9, "longest_run": "Our DFT code, PBE+D3 relaxation (24 atoms, 192 k-points, spin-polarised, 7 steps): 2.6 min on 16 vCPUs (Intel Xeon)"}, {"method": "rev-vdW-DF2", "program": "VASP 6.6.1", "qualified_as": {"magnetic order": "undecided", "net spin moment": "in its own antiferromagnetic order"}, "values": {"magnetic order": "antiferromagnetic", "net spin moment": 0.0, "spin moment of Eu": 6.69}}, {"method": "revPBE+D3", "program": "our DFT code", "qualified_as": {"magnetic order": "undecided", "net spin moment": "in its own antiferromagnetic order"}, "values": {"magnetic order": "antiferromagnetic", "net spin moment": 0.0, "spin moment of Eu": 6.68}, "vCPU_hours": 1.5, "longest_run": "Our DFT code, revPBE+D3 relaxation (24 atoms, 192 k-points, spin-polarised, 8 steps): 1.7 min on 16 vCPUs (Intel Xeon)"}, {"method": "rVV10", "program": "VASP 6.6.1", "qualified_as": {"net spin moment": "in its own antiferromagnetic order"}, "values": {"magnetic order": "antiferromagnetic", "net spin moment": 0.0, "spin moment of Eu": 6.65}}, {"method": "vdW-DF-cx", "program": "VASP 6.6.1", "qualified_as": {"magnetic order": "undecided", "net spin moment": "in its own antiferromagnetic order"}, "values": {"magnetic order": "antiferromagnetic", "net spin moment": 0.0, "spin moment of Eu": 6.67}}, {"method": "vdW-DF2", "program": "VASP 6.6.1", "qualified_as": {"magnetic order": "undecided"}, "values": {"magnetic order": "ferromagnetic", "net spin moment": 6.95, "spin moment of Eu": 6.76}}, {"method": "vdW-DF3-opt2", "program": "VASP 6.6.1", "qualified_as": {"magnetic order": "undecided", "net spin moment": "in its own antiferromagnetic order"}, "values": {"magnetic order": "antiferromagnetic", "net spin moment": 0.0, "spin moment of Eu": 6.68}}], "meta-GGAs": [{"method": "LAK", "program": "VASP 6.6.1", "qualified_as": {"magnetic order": "undecided"}, "values": {"magnetic order": "ferromagnetic", "net spin moment": 7.0, "spin moment of Eu": 6.87}}, {"method": "r²SCAN", "program": "our DFT code", "qualified_as": {"magnetic order": "undecided"}, "values": {"magnetic order": "ferromagnetic", "net spin moment": 7.0, "spin moment of Eu": 6.81}, "vCPU_hours": 1.1, "longest_run": "Our DFT code, r²SCAN single point with band energies (6 atoms, 576 k-points, bands at 425 k-points, spin-polarised): 1.8 min on 16 vCPUs (Intel Xeon)"}, {"method": "r²SCAN", "program": "VASP 6.6.1", "qualified_as": {"magnetic order": "undecided"}, "values": {"magnetic order": "ferromagnetic", "net spin moment": 7.0, "spin moment of Eu": 6.78}}, {"method": "r²SCAN", "program": "ABINIT 10.8.3", "qualified_as": {"magnetic order": "undecided"}, "values": {"magnetic order": "ferromagnetic", "net spin moment": 7.0, "spin moment of Eu": 6.74}}, {"method": "r²SCAN+D3", "program": "our DFT code", "qualified_as": {"magnetic order": "undecided"}, "values": {"magnetic order": "ferromagnetic", "net spin moment": 7.0, "spin moment of Eu": 6.79}, "vCPU_hours": 0.84, "longest_run": "Our DFT code, r²SCAN+D3 single point (12 atoms, 288 k-points, spin-polarised): 50 s on 16 vCPUs (Intel Xeon)"}, {"method": "r²SCAN+D4", "program": "our DFT code", "qualified_as": {"magnetic order": "undecided"}, "values": {"magnetic order": "ferromagnetic", "net spin moment": 7.0, "spin moment of Eu": 6.8}, "vCPU_hours": 0.86, "longest_run": "Our DFT code, r²SCAN+D4 single point (12 atoms, 288 k-points, spin-polarised): 45 s on 16 vCPUs (Intel Xeon)"}, {"method": "r²SCAN+rVV10", "program": "our DFT code", "qualified_as": {"magnetic order": "undecided"}, "values": {"magnetic order": "ferromagnetic", "net spin moment": 7.0, "spin moment of Eu": 6.79}, "vCPU_hours": 0.95, "longest_run": "Our DFT code, r²SCAN+rVV10 single point (12 atoms, 288 k-points, spin-polarised): 46 s on 16 vCPUs (AMD EPYC)"}], "hybrid functionals": [{"method": "B3LYP", "program": "our DFT code", "qualified_as": {"magnetic order": "undecided"}, "values": {"magnetic order": "ferromagnetic", "net spin moment": 7.0, "spin moment of Eu": 6.93}, "vCPU_hours": 11, "longest_run": "Our DFT code, B3LYP single point (12 atoms, 64 k-points, spin-polarised): 4.5 min on 32 vCPUs (AMD EPYC)"}, {"method": "HSE06", "program": "our DFT code", "qualified_as": {"magnetic order": "undecided"}, "values": {"magnetic order": "ferromagnetic", "net spin moment": 7.0, "spin moment of Eu": 6.93}, "vCPU_hours": 10.0, "longest_run": "Our DFT code, HSE06 single point (12 atoms, 64 k-points, spin-polarised): 3.5 min on 32 vCPUs (AMD EPYC)"}, {"method": "HSE06+D3", "program": "our DFT code", "qualified_as": {"magnetic order": "undecided"}, "values": {"magnetic order": "ferromagnetic", "net spin moment": 7.0, "spin moment of Eu": 6.9}, "vCPU_hours": 12, "longest_run": "Our DFT code, HSE06+D3 single point (12 atoms, 64 k-points, spin-polarised): 5.7 min on 32 vCPUs (Intel Xeon)"}, {"method": "HSEsol", "program": "our DFT code", "qualified_as": {"magnetic order": "undecided"}, "values": {"magnetic order": "ferromagnetic", "net spin moment": 7.0, "spin moment of Eu": 6.91}, "vCPU_hours": 21, "longest_run": "Our DFT code, HSEsol relaxation (12 atoms, 64 k-points, spin-polarised, 5 steps): 12 min on 32 vCPUs (Intel Xeon)"}, {"method": "PBE0", "program": "our DFT code", "qualified_as": {"magnetic order": "undecided", "net spin moment": "in its own antiferromagnetic order"}, "values": {"magnetic order": "antiferromagnetic", "net spin moment": 0.0, "spin moment of Eu": 6.93}, "vCPU_hours": 9.3, "longest_run": "Our DFT code, PBE0 single point (12 atoms, 64 k-points, spin-polarised): 3.1 min on 32 vCPUs (AMD EPYC)"}, {"method": "r²SCAN0", "program": "our DFT code", "qualified_as": {"net spin moment": "in its own antiferromagnetic order"}, "values": {"magnetic order": "antiferromagnetic", "net spin moment": 0.0, "spin moment of Eu": 6.95}, "vCPU_hours": 12, "longest_run": "Our DFT code, r²SCAN0 single point (12 atoms, 64 k-points, spin-polarised): 4.6 min on 32 vCPUs (Intel Xeon)"}, {"method": "r²SCANh", "program": "our DFT code", "qualified_as": {"magnetic order": "undecided", "net spin moment": "in its own antiferromagnetic order"}, "values": {"magnetic order": "antiferromagnetic", "net spin moment": 0.0, "spin moment of Eu": 6.9}, "vCPU_hours": 10.0, "longest_run": "Our DFT code, r²SCANh single point (12 atoms, 64 k-points, spin-polarised): 4.3 min on 32 vCPUs (AMD EPYC)"}]}, "without_a_value": [{"methods": ["SCAN in VASP"], "why": "Our set-up doesn't run it."}, {"methods": ["revTPSS in VASP"], "why": "Our set-up doesn't run it."}, {"methods": ["MS2 in VASP"], "why": "Our set-up doesn't run it."}, {"methods": ["r²SCAN-L in VASP"], "why": "Our set-up doesn't run it."}, {"methods": ["OFR2 in VASP"], "why": "Our set-up doesn't run it."}, {"methods": ["linear response for U and V", "linear response for U and V in r²SCAN"], "why": "Our set-up doesn't run it: Linear response is set up here to give a U to the d shells of Sc to Cu, Y to Ag and Hf to Au, and this crystal has none of those."}]}